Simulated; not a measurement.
{"formula": "MgGa2GeN4", "space_group": "I-42m", "property": "point defect", "of": {"defect": "O on N's site"}, "method": {"name": "r²SCAN supercell at one k-point, searched from several starting structures in PBEsol, corrected for its size, and set against HSE06's band edges", "program": "VASP 6.6.1, with our DFT code for the band edges and the permittivity, and pydefect 0.10.1 for the correction", "known_error": "Twenty donors' levels were 0.15 eV from measured ones on average, but the seven deeper than 0.1 eV were 0.4 off and the worst 1.4; formation energies were 0.5 eV off for Schottky and Frenkel pairs, nearly all in halides, and a like calculation of neutral oxygen vacancies was 0.8 eV off."}, "notes": ["Charges from +1 to −1 were calculated, in a supercell of 80 atoms whose images lie 9.9 Å apart. There, at one mean-value k-point, away from Γ, VASP relaxed eleven defect structures with PBEsol, and then, with r²SCAN, the best at each charge that the defect held. A relaxation stops, often at its first step in the second functional, once it is predicted to gain under 4 meV more in the first or 8 meV in the second, and that gain is counted. One that runs out of steps may have up to 50 meV left. The size correction (after Kumagai and Oba) uses a static permittivity of 9.1 to 9.7 by axis.", "The remaining notes are on the crystal's structure and ground state.", "The gap in r²SCAN is typically 20 to 30% too narrow, by our tests."], "caution": "Some of these results are doubtful; see the notes after them.", "values": {"host_band_gap_eV": 3.43, "stable_charges": [1, 0], "transition_levels": [{"charges": "+1/0", "above_valence_band_eV": 3.39, "below_conduction_band_eV": 0.03, "kind": "shallow donor"}], "formation_energy_with_fermi_level_at_valence_band_top_eV": {"+1": -0.42, "0": 2.98, "-1": 7.18}, "formation_energy_with_fermi_level_in_mid_gap_eV": 1.3, "growth_for_these_energies": {"favours_the_defect": "most", "chemical_potentials_from_elements_at_0_K_eV": {"O": -5.07, "N": -1.03}, "in_equilibrium_with": ["the phases into which the crystal would decompose, in its place", "elemental Ge", "N₂ gas at 1000 K and 1 bar", "solid MgGeN₂ from the Materials Project", "solid MgO from the Materials Project"]}}, "structure": {"cell": {"a": 4.574, "c": 8.815}, "sites": [["Mg", "2a", 0, 0, 0], ["Ga", "4d", 0, 0.5, 0.25], ["Ge", "2b", 0, 0, 0.5], ["N", "8i", 0.2319, 0.2319, 0.3742]], "relaxed_in": "r²SCAN", "starting_structure": "a calculated one from the Alexandria database"}, "ground_state": {"method": "r²SCAN", "program": "our DFT code", "energy_above_hull_meV_per_atom": 24, "magnetic_order": "none"}, "notes_on_the_results": {"notes": ["Aligned by the mean electrostatic potential, HSE06's valence-band top lies 0.57 eV below r²SCAN's, and its conduction-band bottom 0.24 eV above r²SCAN's, whose gap is 2.62 eV with the supercell's settings. Unless it is said below, a deep level stays put while those edges move, so its depth changes by that edge's shift.", "The level (+1/0) is shallow: no deeper state of its electron was found by a search that began in PBEsol, and a hydrogen-like model with a calculated band mass of 0.21 free-electron masses binds it by roughly 0.034 eV. No negative state was found to be stable in the gap (though the crossing (+1/−1) lies only 0.37 eV inside the conduction band).", "At a charge of +1, it has 1 Ge at 1.94 Å, 2 Ga at 2.04 Å and 1 Mg at 2.07 Å, where N had 1 Ge at 1.87 Å, 2 Ga at 1.96 Å and 1 Mg at 2.06 Å.", "At a charge of −1 it or the atoms near it can rearrange, but the best such structure that was found misses being stable by 0.78 eV where it comes nearest: it has 2 Ga at 1.83 to 1.94 Å and 1 Mg at 1.89 Å, where N had 1 Ge at 1.87 Å, 2 Ga at 1.96 Å and 1 Mg at 2.06 Å (of which 1 Ge is now 2.57 Å away), and lies 0.7 Å off the site.", "These energies put the crystal 24 meV per atom above its competing phases of other formulas, which is within the functional's error, so it is taken as level with them, which narrows the chemical potentials' range or fixes them.", "At a charge of −1 the extra electrons spread widely from each of the search's usual starting structures that settled in PBEsol, whose conduction band lies too low. So four distorted starting structures were relaxed again at a k-point where that band lies 1.01 eV higher. The lowest structure that kept those electrons localised was relaxed in r²SCAN at the usual k-point, and kept them there too.", "N₂ and O₂ are taken as no richer than at 1000 K and 1 bar, and all else is at 0 K. With the Fermi level less than 0.42 eV above the valence-band top its energy is below zero, so it would form until it had pushed the Fermi level back.", "Only the nearest neighbours are listed, so longer bonds may be left out. HSE06 often makes so wide a gap too narrow, by a few tenths of an eV or, in the widest, by over 2 eV, so levels may lie further from one edge or both than is given, and one just inside the true gap may be missed. The edges' error also passes into the formation energies of charged states, and of those with a shallow or localised carrier."]}, "run_times": {"this_property": ["Our DFT code, r²SCAN single point (8 atoms, 5×5×5 k-mesh): 6 s on 4 vCPUs (AMD EPYC).", "Our DFT code, HSE06 single point with band energies (8 atoms, 5×5×5 k-mesh, bands at 1 k-point): 22 s on 16 vCPUs (AMD EPYC).", "Our DFT code, r²SCAN single point with band energies (8 atoms, 245 k-points, bands at 4 k-points): 7 s on 4 vCPUs (AMD EPYC).", "Our DFT code, r²SCAN DFPT Γ-point phonons, permittivity and Born charges with their ground state (8 atoms, 147 k-points, further k-points of its own for the field's response): 18 s on 16 vCPUs (AMD EPYC).", "pydefect, finite-size charge corrections, 14 runs: 2 to 4 s each on 4 vCPUs (AMD EPYC), summing to 41 s.", "Its runs, timed or not, include those on the perfect crystal, and any on an element, but not those behind its hull of competing phases."]}}